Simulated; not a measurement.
{"formula": "Ta3V2W4", "space_group": "P-3m1", "property": "relaxed structure and formation energy", "method": {"name": "r²SCAN", "program": "dft", "known_error": "On alloys and other crystals with few anions or none in our tests, it missed measured formation enthalpies by 0.05 eV per atom and volumes by 1.5% on average. Its competing phases and elements may have used any of our builds. Put on one zero, their energies agreed within 0.13 meV per atom in nine of ten, but about one magnetic run in fifty ended in another state."}, "notes": ["A learned potential took the relaxation's first steps, and DFT finished it. No distortion of lower symmetry was looked for, except any that an order of spins or orbitals brings, so the crystal may be unstable against one.", "The values with spin–orbit coupling rest on a further run, with no atom moved. All the others leave it out.", "The hull is built from a list of measured and predicted phases of these elements, in the same method. Most of those were relaxed by a learned potential and then loosely by DFT, which in a few left the potential's cell as it was.", "In our tests the cohesive energies of 22 transition metals missed by 0.4 eV per atom on average, and a compound carries its elements' errors in proportion.", "The states at the Fermi level are averaged over about 0.1 eV.", "A label such as Ta1 counts that element's sites, in the structure's order.", "The formation energy is relative to bcc Ta, bcc V and bcc W.", "Our list of phases has no other structure of this formula, so none was compared."], "values": {"formation_energy_eV_per_atom": -0.033, "energy_above_hull_meV_per_atom": 109, "cohesive_energy_eV_per_atom": 7.26, "band_gap_eV": 0.0, "states_at_fermi_level_per_eV_per_atom": 0.88, "unenhanced_sommerfeld_coefficient_mJ_per_K2_per_mol_of_atoms": 2.07, "density_g_per_cm3": 15.97, "volume_Å3_per_atom": 15.94, "magnetic_order": "none", "formation_energy_with_spin_orbit_eV_per_atom": -0.024, "band_gap_with_spin_orbit_eV": 0.0, "states_at_fermi_level_with_spin_orbit_per_eV_per_atom": 0.88, "dimensions_of_bonding": 3, "is_polar": false, "nearest_neighbours_Å": {"V–W": 2.67, "Ta–W": 2.7}, "neighbours": {"Ta1": "8 W (2 at 2.73 and 6 at 2.75 Å) and 6 V at 3.14 Å", "Ta2": "7 W (1 at 2.70, 3 at 2.74 and 3 at 3.20 Å), 3 Ta at 2.78 Å and 4 V (1 at 2.82 and 3 at 3.18 Å)", "V": "7 W (1 at 2.67, 3 at 2.74 and 3 at 2.77 Å) and 7 Ta (1 at 2.82, 3 at 3.14 and 3 at 3.18 Å)", "W1": "7 Ta (1 at 2.73, 3 at 2.74 and 3 at 3.20 Å), 4 W (1 at 2.73 and 3 at 3.18 Å) and 3 V at 2.77 Å", "W2": "4 V (1 at 2.67 and 3 at 2.74 Å), 4 Ta (1 at 2.70 and 3 at 2.75 Å) and 6 W (3 at 3.16 and 3 at 3.18 Å)"}, "lowest_mixture_of_other_formulas": [{"formula": "TaW2", "space_group": "I4/mmm", "share_of_atoms": 0.556, "formation_energy_eV_per_atom": -0.119, "structure_is_from": "OQMD"}, {"formula": "Ta2V3W", "space_group": "R-3m", "share_of_atoms": 0.444, "formation_energy_eV_per_atom": -0.171, "structure_is_from": "Alexandria"}], "energy_above_that_mixture_meV_per_atom": 109}, "structure": {"cell": {"a": 4.498, "c": 8.188}, "sites": [["Ta", "1a", 0, 0, 0], ["Ta", "2d", "1/3", "2/3", 0.4393], ["V", "2d", "1/3", "2/3", 0.7839], ["W", "2c", 0, 0, 0.333], ["W", "2d", "1/3", "2/3", 0.1098]], "relaxed_in": "r²SCAN", "before_relaxation": {"source": "a calculated one from the Alexandria database", "space_group": "P-3m1", "cell": {"a": 4.518, "c": 8.256}, "sites": [["Ta", "1a", 0, 0, 0], ["Ta", "2d", "1/3", "2/3", 0.4392], ["V", "2d", "1/3", "2/3", 0.7835], ["W", "2c", 0, 0, 0.3329], ["W", "2d", "1/3", "2/3", 0.1105]]}}, "notes_on_the_results": {"notes": ["No lower state came from starting with parallel or opposed spins."]}, "run_times": {"relaxation_and_ground_state": ["The learned potential PET-OMat, first guess at the structure, which DFT may not use (9 atoms): 8 s on 4 vCPUs (Intel Xeon).", "r²SCAN single point, 7 runs (9 atoms): from 12 s (288 k-points, light settings) to 36 s (288 k-points, spin-polarised, light settings) on 4 vCPUs (Intel Xeon), summing to 2.4 min.", "r²SCAN single point, 4 runs (18 atoms, 144 k-points, spin-polarised, light settings): 13 to 40 s each on 16 vCPUs (Intel Xeon), summing to 92 s.", "r²SCAN relaxation, 2 runs (9 atoms, 5 steps): 9 s (375 k-points) and 13 s (726 k-points) on 16 vCPUs (Intel Xeon).", "r²SCAN single point with band energies (9 atoms, 375 k-points, bands at 208 k-points): 8 s on 16 vCPUs (Intel Xeon).", "r²SCAN single point with density of states (9 atoms, 196 k-points, 1,568-point k-mesh for the density of states): 11 s on 16 vCPUs (Intel Xeon).", "r²SCAN+SOC single point with density of states (9 atoms, 196 k-points, 1,568-point k-mesh for the density of states): 12 s on 16 vCPUs (AMD EPYC).", "Together these used 49 vCPU-minutes."]}}